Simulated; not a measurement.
{"formula": "SrPdF4", "space_group": "I4/mcm", "property": "surface energy and band edges", "of": {"face": "(1 0 0)", "termination": "2 F, with SrPd at 0.99 Å beneath it as cut"}, "method": {"name": "r²SCAN on a slab, with HSE06 for the band edges that are marked so", "program": "dft", "known_error": "In our tests on ten faces, ionisation energies were on average 0.4 eV off in HSE06 and 0.8 in r²SCAN, and up to 1.1 and 1.7 too low (MgO), and seven faces' affinities 0.3 and 0.4 eV off on average, and up to 0.9 and 1.2; the surface energy is untested."}, "notes": ["The cut breaks 12.9 Sr–F (2.50 Å) bonds per nm², for the two new faces together.", "The slab is bare and stoichiometric. A learned potential (PET-OMat) chose its cut and starting positions, from which r²SCAN relaxed it, with its middle held. A reconstruction may have been missed.", "The remaining notes are on the crystal's structure and ground state.", "In our tests on compounds of Rh, Ir, Pd, Pt or Au with oxygen or a halogen, the gap in r²SCAN was typically 30 to 50% narrower than HSE06's, which may itself be too wide."], "structure": {"cell": {"a": 5.826, "c": 10.68}, "sites": [["Sr", "4a", 0, 0, 0.25], ["Pd", "4d", 0, 0.5, 0], ["F", "16l", 0.1699, 0.6699, 0.1318]], "relaxed_in": "r²SCAN", "starting_structure": "a calculated one from the Materials Project", "slab": {"atoms": 72, "thickness_A": 17.5, "surface_cell": {"a": 5.83, "b": 10.68, "gamma": 90.0}}}, "values": {"surface_energy_J_per_m2": 0.5, "ionisation_energy_eV": 6.54, "electron_affinity_eV": 4.86, "ionisation_energy_hse06_eV": 7.69, "electron_affinity_hse06_eV": 4.08, "gap_at_face_eV": 1.68, "tensile_surface_stress_averaged_over_directions_N_per_m": 0.2, "outer_atoms_move_out_from_slab_middle_A": {"F": -0.07}}, "ground_state": {"method": "r²SCAN", "program": "dft", "energy_above_hull_meV_per_atom": 0, "magnetic_order": "none"}, "run_times": {"this_property": ["The learned potential PET-OMat, first guess at the structure, which DFT may not use (12 atoms): 7 s on 4 vCPUs (AMD EPYC).", "The learned potential PET-OMat, screening and relaxations of candidate slabs, 4 runs (at most 128 atoms): from 1.8 min (1 face) to 7.8 min (12 faces) on 16 vCPUs, summing to 15 min.", "r²SCAN relaxation in a fixed cell, 8 runs (cell with vacuum): from 37 s (72 atoms, 6 k-points, 4 steps) to 68 s (72 atoms, 12 k-points, 5 steps) on 16 vCPUs (Intel Xeon), summing to 6.5 min.", "r²SCAN single point, 9 runs: from 14 s (12 atoms, 54 k-points) to 73 s (48 atoms, 8 k-points, cell with vacuum) on 4 vCPUs (Intel Xeon), summing to 6.2 min.", "r²SCAN single point, 12 runs: from 15 s (60 atoms, 9 k-points, cell with vacuum) to 3.2 min (60 atoms, 81 k-points, cell with vacuum) on 16 vCPUs, summing to 9.3 min.", "r²SCAN single point with band energies, 4 runs (cell with vacuum): from 71 s (72 atoms, 9 k-points, bands at 16 k-points) to 3.0 min (72 atoms, 20 k-points, bands at 16 k-points) on 16 vCPUs (Intel Xeon), summing to 7.2 min.", "r²SCAN single point with band energies (12 atoms, 75 k-points, bands at 1 k-point): 12 s on 4 vCPUs (Intel Xeon).", "HSE06 single point with band energies (12 atoms, 75 k-points, bands at 2 k-points): 28 s on 16 vCPUs (Intel Xeon).", "HSE06 single point, 4 runs (cell with vacuum): from 60 s (36 atoms, 6 k-points) to 2.6 min (48 atoms, 6 k-points) on 16 vCPUs (Intel Xeon), summing to 7.0 min.", "Together these used 12 vCPU-hours.", "These runs were for 5 cuts of its faces together."]}}